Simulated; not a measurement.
{"formula": "YNiPdIn", "space_group": "F-43m", "property": "Bader charges", "method": {"name": "r²SCAN, with Bader's analysis of the density", "program": "our DFT code", "known_error": "In our tests on over 100 crystals, our DFT code's and VASP's mean charges of an element differed by 0.01 e in the median, and by about 0.3 e at most, in perchlorates, where our DFT code's match a calculation with all the electrons."}, "notes": ["A Bader charge is not an oxidation state: in a salt it's usually smaller, and in an alloy it also counts how the atoms share the space.", "Our own script averages the atoms' charges, and gives any maximum of the density on a bond between two like atoms of a non-metal or metalloid to those atoms.", "Electrons between the atoms, as in an electride, count as an atom's unless the density has a maximum there."], "values": {"mean_charges_e": {"Y": 1.66, "Ni": -0.69, "Pd": -1.05, "In": 0.08}, "mean_basin_volumes_Å3": {"Y": 14.1, "Ni": 17.5, "Pd": 21.3, "In": 19.6}}, "structure": {"cell": {"a": 6.62}, "sites": [["Y", "4a", 0, 0, 0], ["Ni", "4c", 0.25, 0.25, 0.25], ["Pd", "4d", 0.75, 0.75, 0.75], ["In", "4b", 0.5, 0.5, 0.5]], "relaxed_in": "r²SCAN", "starting_structure": "a calculated one from the Open Quantum Materials Database"}, "ground_state": {"method": "r²SCAN", "program": "our DFT code", "energy_above_hull_meV_per_atom": 103, "magnetic_order": "none"}, "run_times": {"this_property": ["Our DFT code, r²SCAN single point with Bader charges (4 atoms, 14×14×14 k-mesh): 13 s on 4 vCPUs (AMD EPYC)."]}}